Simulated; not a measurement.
{"series": "the passivants of one O vacancy (at O208, a vacancy of O) in a stack of SiO₂ on Si(001) (model 3), by the passivant", "what_changes": "the passivant", "about": "These values are gathered from the members' own records, and the series may have further members that aren't given here. A pair of members is compared in the methods that have both. The methods disagree on it if two put it in opposite orders, each by more than any stated margin, and it's otherwise too close to tell if one is within that margin. Signs are counted likewise. A percentage is null where the mean size is within the margin. Agreement between methods doesn't show that they're right.", "quantities": [{"quantity": "the binding energy against the free atoms or radicals, in eV, with the Fermi level at mid-gap in Si", "methods_and_checks": ["Plane-wave PAW DFT, with waves that fade out about a cutoff of 510 eV and end at 561, the one k-point (¼, ¼, ¼) and 0.01 eV of Gaussian smearing. The meta-GGA r²SCAN and the screened hybrid HSE06 each relaxed all the atoms, at a fixed lattice. The learned potential PET-MAD proposed the forms. Each defect is in its lowest held charge, and a group such as OH is whole unless a note says otherwise. A layer's band edges are calculated apart, in the same functional on a k-mesh, and lined up by the potential at its inner atoms. They are the bulk material's, and lack a thin layer's confinement, though a monolayer's are those of the lone sheet. A crystal's have r²SCAN's shift from spin–orbit coupling, which nothing else has, and a glass's lie in the tails of its bands. Against 10 measured activation energies of H₂'s reaction with dangling bonds and of the H's loss, with zero-point terms, HSE06 was 0.35 eV off on average (16% of their size). That missed our marks, but beat predicting no change between like cases. The others' mean misses were: HISS 0.36 eV (17%), r²SCAN 0.39 eV (18%). At the Si and Ge of a channel, its barriers counted from H₂ in the gas were on average 0.33 eV too low (21%), and its energies to free an H atom 0.48 eV too high (18%). Some of the measured barriers count from H₂ dissolved in the oxide, which could move that first error by 0.1 eV (6%) either way. Those are all in Si, SiGe, SiC or SiO₂, and no other material's, passivant's or step's energy was checked. r²SCAN's anharmonic X–H stretches were on average 2.6% from 12 measured ones, some of them on free surfaces. That failed our check, as it did no better between like cases than predicting no change. Against 10 measured levels of dangling bonds at Si and SiC under SiO₂, HSE06 was 0.58 eV off on average (28% of the gap). That failed our check, as it did no better between like cases than predicting no change. On Si its +1/0 levels were on average 0.31 eV too low (28%), and its 0/−1 levels 0.13 eV too high (12%). On SiC those of a C adatom over a second-layer C, which may not be the measured centre, were 2.01 eV too high (62%). Against 46 measured levels of main-group defects in bulk crystals, placed in the middle of such stacks' channels, HSE06 gave a value for 43, and was 0.13 eV off on average (7% of the gap). That missed our marks, but beat predicting no change between like cases. Against 24 measured levels of transition metals placed likewise, HSE06 was 0.18 eV off on average (13% of the gap). That passed our check. Against 9 measured levels in insulators, which are less surely assigned, HSE06 gave a value for 7, and was 0.54 eV off on average (8% of the insulator's calculated gap), mostly too low. That missed our marks, but beat predicting no change between like cases. Against 36 measured valence offsets at insulators, HSE06 was 0.73 eV off on average (36% of their size), mostly too low. That missed our marks, but beat predicting no change between like cases. HSE06's isotropic hyperfine couplings were a median of 22% from 9 measured ones. That missed our marks, but beat predicting no change between like cases. For SiO₂ on Si(001) (model 3), the HSE06 barrier for holes from Si into amorphous SiO₂, as a mean over its interfaces, is 0.69 eV (15%) under the median of 4 laboratories' measurements. For SiO₂ on Si(001) (model 3), the HSE06 barrier for electrons from the valence edge of Si into amorphous SiO₂, as a mean over its interfaces, is 0.55 eV (13%) under the median of 2 laboratories' measurements. On SiO₂ on Si(001) (model 3): The disorder of so small a cell leaves a built-in field of about 0.5 V/nm in the film, in HSE06, which shifts its levels with depth."], "members": [{"member": "2 F", "note": "With the passivant: In HSE06 these atoms have left their sites in the clean stack, by up to 1.8 Å: in charge 0, Si98. The energies and levels of such a charge include that rearrangement.", "HSE06": 9.51, "HISS": 9.71, "r²SCAN": 10.08}, {"member": "2 H", "HSE06": 4.95, "HISS": 5.14, "r²SCAN": 5.1}, {"member": "F", "note": "At mid-gap HSE06 has the charge 0 when bare, and +1 with the passivant. With the passivant: In charge −1 the atoms ended in different forms in HSE06 and r²SCAN, so part of their difference is one of structure.", "HSE06": 4.61, "HISS": 4.87, "r²SCAN": 4.75}, {"member": "H", "note": "At mid-gap HSE06 has the charge 0 when bare, and +1 with the passivant.", "HSE06": 1.95, "HISS": 2.06, "r²SCAN": 2.01}, {"member": "H and OH", "HSE06": 6.4, "HISS": 6.61, "r²SCAN": 6.62}, {"member": "N", "note": "At mid-gap HSE06 has the charge 0 when bare, and −1 with the passivant. With the passivant: In HSE06 these atoms have left their sites in the clean stack, by up to 2.2 Å: in charge +1, N209. The energies and levels of such a charge include that rearrangement.", "HSE06": 5.71, "HISS": 5.73, "r²SCAN": 5.94}], "agreement": {"margin": 0.05, "all methods": {"on_each_member's_sign": {"agree": 6, "disagree": 0}, "on_each_pair's_order": {"agree": 15, "disagree": 0}}, "HISS against HSE06": {"on_each_member's_sign": {"agree": 6, "disagree": 0}, "on_each_pair's_order": {"agree": 15, "disagree": 0}, "mean_difference": 0.165, "mean_absolute_difference_as_percent_of_the_mean_size": 3.0, "mean_absolute_difference_in_changes_between_members_as_percent_of_their_mean_size": 3.4}, "r²SCAN against HSE06": {"on_each_member's_sign": {"agree": 6, "disagree": 0}, "on_each_pair's_order": {"agree": 15, "disagree": 0}, "mean_difference": 0.228, "mean_absolute_difference_as_percent_of_the_mean_size": 4.1, "mean_absolute_difference_in_changes_between_members_as_percent_of_their_mean_size": 6.6}}}, {"quantity": "the energy that passivation takes up, in eV, with atoms exchanged with their elements and the Fermi level at mid-gap in Si", "methods_and_checks": ["Plane-wave PAW DFT, with waves that fade out about a cutoff of 510 eV and end at 561, the one k-point (¼, ¼, ¼) and 0.01 eV of Gaussian smearing. The meta-GGA r²SCAN and the screened hybrid HSE06 each relaxed all the atoms, at a fixed lattice. The learned potential PET-MAD proposed the forms. Each defect is in its lowest held charge, and a group such as OH is whole unless a note says otherwise. A layer's band edges are calculated apart, in the same functional on a k-mesh, and lined up by the potential at its inner atoms. They are the bulk material's, and lack a thin layer's confinement, though a monolayer's are those of the lone sheet. A crystal's have r²SCAN's shift from spin–orbit coupling, which nothing else has, and a glass's lie in the tails of its bands. Against 10 measured activation energies of H₂'s reaction with dangling bonds and of the H's loss, with zero-point terms, HSE06 was 0.35 eV off on average (16% of their size). That missed our marks, but beat predicting no change between like cases. The others' mean misses were: HISS 0.36 eV (17%), r²SCAN 0.39 eV (18%). At the Si and Ge of a channel, its barriers counted from H₂ in the gas were on average 0.33 eV too low (21%), and its energies to free an H atom 0.48 eV too high (18%). Some of the measured barriers count from H₂ dissolved in the oxide, which could move that first error by 0.1 eV (6%) either way. Those are all in Si, SiGe, SiC or SiO₂, and no other material's, passivant's or step's energy was checked. r²SCAN's anharmonic X–H stretches were on average 2.6% from 12 measured ones, some of them on free surfaces. That failed our check, as it did no better between like cases than predicting no change. Against 10 measured levels of dangling bonds at Si and SiC under SiO₂, HSE06 was 0.58 eV off on average (28% of the gap). That failed our check, as it did no better between like cases than predicting no change. On Si its +1/0 levels were on average 0.31 eV too low (28%), and its 0/−1 levels 0.13 eV too high (12%). On SiC those of a C adatom over a second-layer C, which may not be the measured centre, were 2.01 eV too high (62%). Against 46 measured levels of main-group defects in bulk crystals, placed in the middle of such stacks' channels, HSE06 gave a value for 43, and was 0.13 eV off on average (7% of the gap). That missed our marks, but beat predicting no change between like cases. Against 24 measured levels of transition metals placed likewise, HSE06 was 0.18 eV off on average (13% of the gap). That passed our check. Against 9 measured levels in insulators, which are less surely assigned, HSE06 gave a value for 7, and was 0.54 eV off on average (8% of the insulator's calculated gap), mostly too low. That missed our marks, but beat predicting no change between like cases. Against 36 measured valence offsets at insulators, HSE06 was 0.73 eV off on average (36% of their size), mostly too low. That missed our marks, but beat predicting no change between like cases. HSE06's isotropic hyperfine couplings were a median of 22% from 9 measured ones. That missed our marks, but beat predicting no change between like cases. For SiO₂ on Si(001) (model 3), the HSE06 barrier for holes from Si into amorphous SiO₂, as a mean over its interfaces, is 0.69 eV (15%) under the median of 4 laboratories' measurements. For SiO₂ on Si(001) (model 3), the HSE06 barrier for electrons from the valence edge of Si into amorphous SiO₂, as a mean over its interfaces, is 0.55 eV (13%) under the median of 2 laboratories' measurements. On SiO₂ on Si(001) (model 3): The disorder of so small a cell leaves a built-in field of about 0.5 V/nm in the film, in HSE06, which shifts its levels with depth."], "members": [{"member": "2 F", "note": "With the passivant: In HSE06 these atoms have left their sites in the clean stack, by up to 1.8 Å: in charge 0, Si98. The energies and levels of such a charge include that rearrangement.", "HSE06": -7.95, "HISS": -8.41, "r²SCAN": -8.37}, {"member": "2 H", "HSE06": -0.42, "HISS": -0.62, "r²SCAN": -0.43}, {"member": "F", "note": "At mid-gap HSE06 has the charge 0 when bare, and +1 with the passivant. With the passivant: In charge −1 the atoms ended in different forms in HSE06 and r²SCAN, so part of their difference is one of structure.", "HSE06": -3.83, "HISS": -4.22, "r²SCAN": -3.89}, {"member": "H", "note": "At mid-gap HSE06 has the charge 0 when bare, and +1 with the passivant.", "HSE06": 0.32, "HISS": 0.2, "r²SCAN": 0.33}, {"member": "H and OH", "HSE06": -3.74, "HISS": -4.12, "r²SCAN": -3.83}, {"member": "N", "note": "At mid-gap HSE06 has the charge 0 when bare, and −1 with the passivant. With the passivant: In HSE06 these atoms have left their sites in the clean stack, by up to 2.2 Å: in charge +1, N209. The energies and levels of such a charge include that rearrangement.", "HSE06": -0.81, "HISS": -1.04, "r²SCAN": -1.15}], "agreement": {"margin": 0.05, "all methods": {"on_each_member's_sign": {"agree": 6, "disagree": 0}, "on_each_pair's_order": {"agree": 15, "disagree": 0}}, "HISS against HSE06": {"on_each_member's_sign": {"agree": 6, "disagree": 0}, "on_each_pair's_order": {"agree": 15, "disagree": 0}, "mean_difference": -0.297, "mean_absolute_difference_as_percent_of_the_mean_size": 10.4, "mean_absolute_difference_in_changes_between_members_as_percent_of_their_mean_size": 4.4}, "r²SCAN against HSE06": {"on_each_member's_sign": {"agree": 6, "disagree": 0}, "on_each_pair's_order": {"agree": 15, "disagree": 0}, "mean_difference": -0.152, "mean_absolute_difference_as_percent_of_the_mean_size": 5.4, "mean_absolute_difference_in_changes_between_members_as_percent_of_their_mean_size": 5.8}}}, {"quantity": "the level +2/+1 with the passivant, in eV over the valence edge of Si", "methods_and_checks": ["Plane-wave PAW DFT, with waves that fade out about a cutoff of 510 eV and end at 561, the one k-point (¼, ¼, ¼) and 0.01 eV of Gaussian smearing. The meta-GGA r²SCAN and the screened hybrid HSE06 each relaxed all the atoms, at a fixed lattice. The learned potential PET-MAD proposed the forms. Each defect is in its lowest held charge, and a group such as OH is whole unless a note says otherwise. A layer's band edges are calculated apart, in the same functional on a k-mesh, and lined up by the potential at its inner atoms. They are the bulk material's, and lack a thin layer's confinement, though a monolayer's are those of the lone sheet. A crystal's have r²SCAN's shift from spin–orbit coupling, which nothing else has, and a glass's lie in the tails of its bands. Against 10 measured activation energies of H₂'s reaction with dangling bonds and of the H's loss, with zero-point terms, HSE06 was 0.35 eV off on average (16% of their size). That missed our marks, but beat predicting no change between like cases. The others' mean misses were: HISS 0.36 eV (17%), r²SCAN 0.39 eV (18%). At the Si and Ge of a channel, its barriers counted from H₂ in the gas were on average 0.33 eV too low (21%), and its energies to free an H atom 0.48 eV too high (18%). Some of the measured barriers count from H₂ dissolved in the oxide, which could move that first error by 0.1 eV (6%) either way. Those are all in Si, SiGe, SiC or SiO₂, and no other material's, passivant's or step's energy was checked. r²SCAN's anharmonic X–H stretches were on average 2.6% from 12 measured ones, some of them on free surfaces. That failed our check, as it did no better between like cases than predicting no change. Against 10 measured levels of dangling bonds at Si and SiC under SiO₂, HSE06 was 0.58 eV off on average (28% of the gap). That failed our check, as it did no better between like cases than predicting no change. On Si its +1/0 levels were on average 0.31 eV too low (28%), and its 0/−1 levels 0.13 eV too high (12%). On SiC those of a C adatom over a second-layer C, which may not be the measured centre, were 2.01 eV too high (62%). Against 46 measured levels of main-group defects in bulk crystals, placed in the middle of such stacks' channels, HSE06 gave a value for 43, and was 0.13 eV off on average (7% of the gap). That missed our marks, but beat predicting no change between like cases. Against 24 measured levels of transition metals placed likewise, HSE06 was 0.18 eV off on average (13% of the gap). That passed our check. Against 9 measured levels in insulators, which are less surely assigned, HSE06 gave a value for 7, and was 0.54 eV off on average (8% of the insulator's calculated gap), mostly too low. That missed our marks, but beat predicting no change between like cases. Against 36 measured valence offsets at insulators, HSE06 was 0.73 eV off on average (36% of their size), mostly too low. That missed our marks, but beat predicting no change between like cases. HSE06's isotropic hyperfine couplings were a median of 22% from 9 measured ones. That missed our marks, but beat predicting no change between like cases. For SiO₂ on Si(001) (model 3), the HSE06 barrier for holes from Si into amorphous SiO₂, as a mean over its interfaces, is 0.69 eV (15%) under the median of 4 laboratories' measurements. For SiO₂ on Si(001) (model 3), the HSE06 barrier for electrons from the valence edge of Si into amorphous SiO₂, as a mean over its interfaces, is 0.55 eV (13%) under the median of 2 laboratories' measurements. On SiO₂ on Si(001) (model 3): The disorder of so small a cell leaves a built-in field of about 0.5 V/nm in the film, in HSE06, which shifts its levels with depth."], "members": [{"member": "2 F", "note": "In HSE06 these two charges are never the lowest together. With the passivant: In HSE06 these atoms have left their sites in the clean stack, by up to 1.8 Å: in charge 0, Si98. The energies and levels of such a charge include that rearrangement.", "HSE06": 0.16, "HISS": 0.32, "TASK": -0.54, "r²SCAN": -0.17}, {"member": "2 H", "note": "In HSE06 these two charges are never the lowest together.", "HISS": 0.3, "TASK": -0.01, "r²SCAN": -0.04}]}, {"quantity": "the level +2/0 with the passivant, in eV over the valence edge of Si", "methods_and_checks": ["Plane-wave PAW DFT, with waves that fade out about a cutoff of 510 eV and end at 561, the one k-point (¼, ¼, ¼) and 0.01 eV of Gaussian smearing. The meta-GGA r²SCAN and the screened hybrid HSE06 each relaxed all the atoms, at a fixed lattice. The learned potential PET-MAD proposed the forms. Each defect is in its lowest held charge, and a group such as OH is whole unless a note says otherwise. A layer's band edges are calculated apart, in the same functional on a k-mesh, and lined up by the potential at its inner atoms. They are the bulk material's, and lack a thin layer's confinement, though a monolayer's are those of the lone sheet. A crystal's have r²SCAN's shift from spin–orbit coupling, which nothing else has, and a glass's lie in the tails of its bands. Against 10 measured activation energies of H₂'s reaction with dangling bonds and of the H's loss, with zero-point terms, HSE06 was 0.35 eV off on average (16% of their size). That missed our marks, but beat predicting no change between like cases. The others' mean misses were: HISS 0.36 eV (17%), r²SCAN 0.39 eV (18%). At the Si and Ge of a channel, its barriers counted from H₂ in the gas were on average 0.33 eV too low (21%), and its energies to free an H atom 0.48 eV too high (18%). Some of the measured barriers count from H₂ dissolved in the oxide, which could move that first error by 0.1 eV (6%) either way. Those are all in Si, SiGe, SiC or SiO₂, and no other material's, passivant's or step's energy was checked. r²SCAN's anharmonic X–H stretches were on average 2.6% from 12 measured ones, some of them on free surfaces. That failed our check, as it did no better between like cases than predicting no change. Against 10 measured levels of dangling bonds at Si and SiC under SiO₂, HSE06 was 0.58 eV off on average (28% of the gap). That failed our check, as it did no better between like cases than predicting no change. On Si its +1/0 levels were on average 0.31 eV too low (28%), and its 0/−1 levels 0.13 eV too high (12%). On SiC those of a C adatom over a second-layer C, which may not be the measured centre, were 2.01 eV too high (62%). Against 46 measured levels of main-group defects in bulk crystals, placed in the middle of such stacks' channels, HSE06 gave a value for 43, and was 0.13 eV off on average (7% of the gap). That missed our marks, but beat predicting no change between like cases. Against 24 measured levels of transition metals placed likewise, HSE06 was 0.18 eV off on average (13% of the gap). That passed our check. Against 9 measured levels in insulators, which are less surely assigned, HSE06 gave a value for 7, and was 0.54 eV off on average (8% of the insulator's calculated gap), mostly too low. That missed our marks, but beat predicting no change between like cases. Against 36 measured valence offsets at insulators, HSE06 was 0.73 eV off on average (36% of their size), mostly too low. That missed our marks, but beat predicting no change between like cases. HSE06's isotropic hyperfine couplings were a median of 22% from 9 measured ones. That missed our marks, but beat predicting no change between like cases. For SiO₂ on Si(001) (model 3), the HSE06 barrier for holes from Si into amorphous SiO₂, as a mean over its interfaces, is 0.69 eV (15%) under the median of 4 laboratories' measurements. For SiO₂ on Si(001) (model 3), the HSE06 barrier for electrons from the valence edge of Si into amorphous SiO₂, as a mean over its interfaces, is 0.55 eV (13%) under the median of 2 laboratories' measurements. On SiO₂ on Si(001) (model 3): The disorder of so small a cell leaves a built-in field of about 0.5 V/nm in the film, in HSE06, which shifts its levels with depth."], "members": [{"member": "2 F", "note": "With the passivant: In HSE06 these atoms have left their sites in the clean stack, by up to 1.8 Å: in charge 0, Si98. The energies and levels of such a charge include that rearrangement.", "HSE06": -0.42, "HISS": -0.2, "TASK": -1.06, "r²SCAN": -0.72}, {"member": "2 H", "HSE06": -0.62, "HISS": -0.55, "TASK": -0.94, "r²SCAN": -0.81}], "agreement": {"margin": 0.05, "HISS against HSE06": {"on_each_member's_sign": {"agree": 2, "disagree": 0}, "on_each_pair's_order": {"agree": 1, "disagree": 0}, "mean_difference": 0.145, "mean_absolute_difference_as_percent_of_the_mean_size": 27.9, "mean_absolute_difference_in_changes_between_members_as_percent_of_their_mean_size": 75.0}, "TASK against HSE06": {"on_each_member's_sign": {"agree": 2, "disagree": 0}, "on_each_pair's_order": {"agree": 0, "disagree": 1}, "mean_difference": -0.48, "mean_absolute_difference_as_percent_of_the_mean_size": 92.3, "mean_absolute_difference_in_changes_between_members_as_percent_of_their_mean_size": 160.0}, "r²SCAN against HSE06": {"on_each_member's_sign": {"agree": 2, "disagree": 0}, "on_each_pair's_order": {"agree": 1, "disagree": 0}, "mean_difference": -0.245, "mean_absolute_difference_as_percent_of_the_mean_size": 47.1, "mean_absolute_difference_in_changes_between_members_as_percent_of_their_mean_size": 55.0}}}, {"quantity": "the level +1/0 with the passivant, in eV over the valence edge of Si", "methods_and_checks": ["Plane-wave PAW DFT, with waves that fade out about a cutoff of 510 eV and end at 561, the one k-point (¼, ¼, ¼) and 0.01 eV of Gaussian smearing. The meta-GGA r²SCAN and the screened hybrid HSE06 each relaxed all the atoms, at a fixed lattice. The learned potential PET-MAD proposed the forms. Each defect is in its lowest held charge, and a group such as OH is whole unless a note says otherwise. A layer's band edges are calculated apart, in the same functional on a k-mesh, and lined up by the potential at its inner atoms. They are the bulk material's, and lack a thin layer's confinement, though a monolayer's are those of the lone sheet. A crystal's have r²SCAN's shift from spin–orbit coupling, which nothing else has, and a glass's lie in the tails of its bands. Against 10 measured activation energies of H₂'s reaction with dangling bonds and of the H's loss, with zero-point terms, HSE06 was 0.35 eV off on average (16% of their size). That missed our marks, but beat predicting no change between like cases. The others' mean misses were: HISS 0.36 eV (17%), r²SCAN 0.39 eV (18%). At the Si and Ge of a channel, its barriers counted from H₂ in the gas were on average 0.33 eV too low (21%), and its energies to free an H atom 0.48 eV too high (18%). Some of the measured barriers count from H₂ dissolved in the oxide, which could move that first error by 0.1 eV (6%) either way. Those are all in Si, SiGe, SiC or SiO₂, and no other material's, passivant's or step's energy was checked. r²SCAN's anharmonic X–H stretches were on average 2.6% from 12 measured ones, some of them on free surfaces. That failed our check, as it did no better between like cases than predicting no change. Against 10 measured levels of dangling bonds at Si and SiC under SiO₂, HSE06 was 0.58 eV off on average (28% of the gap). That failed our check, as it did no better between like cases than predicting no change. On Si its +1/0 levels were on average 0.31 eV too low (28%), and its 0/−1 levels 0.13 eV too high (12%). On SiC those of a C adatom over a second-layer C, which may not be the measured centre, were 2.01 eV too high (62%). Against 46 measured levels of main-group defects in bulk crystals, placed in the middle of such stacks' channels, HSE06 gave a value for 43, and was 0.13 eV off on average (7% of the gap). That missed our marks, but beat predicting no change between like cases. Against 24 measured levels of transition metals placed likewise, HSE06 was 0.18 eV off on average (13% of the gap). That passed our check. Against 9 measured levels in insulators, which are less surely assigned, HSE06 gave a value for 7, and was 0.54 eV off on average (8% of the insulator's calculated gap), mostly too low. That missed our marks, but beat predicting no change between like cases. Against 36 measured valence offsets at insulators, HSE06 was 0.73 eV off on average (36% of their size), mostly too low. That missed our marks, but beat predicting no change between like cases. HSE06's isotropic hyperfine couplings were a median of 22% from 9 measured ones. That missed our marks, but beat predicting no change between like cases. For SiO₂ on Si(001) (model 3), the HSE06 barrier for holes from Si into amorphous SiO₂, as a mean over its interfaces, is 0.69 eV (15%) under the median of 4 laboratories' measurements. For SiO₂ on Si(001) (model 3), the HSE06 barrier for electrons from the valence edge of Si into amorphous SiO₂, as a mean over its interfaces, is 0.55 eV (13%) under the median of 2 laboratories' measurements. On SiO₂ on Si(001) (model 3): The disorder of so small a cell leaves a built-in field of about 0.5 V/nm in the film, in HSE06, which shifts its levels with depth."], "members": [{"member": "2 F", "note": "In HSE06 these two charges are never the lowest together. With the passivant: In HSE06 these atoms have left their sites in the clean stack, by up to 1.8 Å: in charge 0, Si98. The energies and levels of such a charge include that rearrangement.", "HSE06": -0.99, "HISS": -0.72, "TASK": -1.57, "r²SCAN": -1.26}, {"member": "2 H", "note": "In HSE06 these two charges are never the lowest together.", "HSE06": -1.45, "HISS": -1.4, "TASK": -1.88, "r²SCAN": -1.59}, {"member": "F", "note": "In HSE06 these two charges are never the lowest together. With the passivant: In charge −1 the atoms ended in different forms in HSE06 and r²SCAN, so part of their difference is one of structure.", "HSE06": 1.01, "HISS": 1.23, "TASK": 0.68, "r²SCAN": 0.69}, {"member": "H", "note": "In HSE06 these two charges are never the lowest together.", "HSE06": 0.82, "HISS": 0.94, "TASK": 0.62, "r²SCAN": 0.56}, {"member": "N", "note": "In HSE06 these two charges are never the lowest together. With the passivant: In HSE06 these atoms have left their sites in the clean stack, by up to 2.2 Å: in charge +1, N209. The energies and levels of such a charge include that rearrangement.", "HSE06": 0.75, "HISS": 0.99, "TASK": 0.27, "r²SCAN": 0.33}], "agreement": {"margin": 0.05, "HISS against HSE06": {"on_each_member's_sign": {"agree": 5, "disagree": 0}, "on_each_pair's_order": {"agree": 9, "disagree": 0, "too_close_to_tell": 1}, "mean_difference": 0.18, "mean_absolute_difference_as_percent_of_the_mean_size": 17.9, "mean_absolute_difference_in_changes_between_members_as_percent_of_their_mean_size": 8.3}, "TASK against HSE06": {"on_each_member's_sign": {"agree": 5, "disagree": 0}, "on_each_pair's_order": {"agree": 10, "disagree": 0}, "mean_difference": -0.404, "mean_absolute_difference_as_percent_of_the_mean_size": 40.2, "mean_absolute_difference_in_changes_between_members_as_percent_of_their_mean_size": 13.5}, "r²SCAN against HSE06": {"on_each_member's_sign": {"agree": 5, "disagree": 0}, "on_each_pair's_order": {"agree": 10, "disagree": 0}, "mean_difference": -0.282, "mean_absolute_difference_as_percent_of_the_mean_size": 28.1, "mean_absolute_difference_in_changes_between_members_as_percent_of_their_mean_size": 9.2}}}, {"quantity": "the level +1/−1 with the passivant, in eV over the valence edge of Si", "methods_and_checks": ["Plane-wave PAW DFT, with waves that fade out about a cutoff of 510 eV and end at 561, the one k-point (¼, ¼, ¼) and 0.01 eV of Gaussian smearing. The meta-GGA r²SCAN and the screened hybrid HSE06 each relaxed all the atoms, at a fixed lattice. The learned potential PET-MAD proposed the forms. Each defect is in its lowest held charge, and a group such as OH is whole unless a note says otherwise. A layer's band edges are calculated apart, in the same functional on a k-mesh, and lined up by the potential at its inner atoms. They are the bulk material's, and lack a thin layer's confinement, though a monolayer's are those of the lone sheet. A crystal's have r²SCAN's shift from spin–orbit coupling, which nothing else has, and a glass's lie in the tails of its bands. Against 10 measured activation energies of H₂'s reaction with dangling bonds and of the H's loss, with zero-point terms, HSE06 was 0.35 eV off on average (16% of their size). That missed our marks, but beat predicting no change between like cases. The others' mean misses were: HISS 0.36 eV (17%), r²SCAN 0.39 eV (18%). At the Si and Ge of a channel, its barriers counted from H₂ in the gas were on average 0.33 eV too low (21%), and its energies to free an H atom 0.48 eV too high (18%). Some of the measured barriers count from H₂ dissolved in the oxide, which could move that first error by 0.1 eV (6%) either way. Those are all in Si, SiGe, SiC or SiO₂, and no other material's, passivant's or step's energy was checked. r²SCAN's anharmonic X–H stretches were on average 2.6% from 12 measured ones, some of them on free surfaces. That failed our check, as it did no better between like cases than predicting no change. Against 10 measured levels of dangling bonds at Si and SiC under SiO₂, HSE06 was 0.58 eV off on average (28% of the gap). That failed our check, as it did no better between like cases than predicting no change. On Si its +1/0 levels were on average 0.31 eV too low (28%), and its 0/−1 levels 0.13 eV too high (12%). On SiC those of a C adatom over a second-layer C, which may not be the measured centre, were 2.01 eV too high (62%). Against 46 measured levels of main-group defects in bulk crystals, placed in the middle of such stacks' channels, HSE06 gave a value for 43, and was 0.13 eV off on average (7% of the gap). That missed our marks, but beat predicting no change between like cases. Against 24 measured levels of transition metals placed likewise, HSE06 was 0.18 eV off on average (13% of the gap). That passed our check. Against 9 measured levels in insulators, which are less surely assigned, HSE06 gave a value for 7, and was 0.54 eV off on average (8% of the insulator's calculated gap), mostly too low. That missed our marks, but beat predicting no change between like cases. Against 36 measured valence offsets at insulators, HSE06 was 0.73 eV off on average (36% of their size), mostly too low. That missed our marks, but beat predicting no change between like cases. HSE06's isotropic hyperfine couplings were a median of 22% from 9 measured ones. That missed our marks, but beat predicting no change between like cases. For SiO₂ on Si(001) (model 3), the HSE06 barrier for holes from Si into amorphous SiO₂, as a mean over its interfaces, is 0.69 eV (15%) under the median of 4 laboratories' measurements. For SiO₂ on Si(001) (model 3), the HSE06 barrier for electrons from the valence edge of Si into amorphous SiO₂, as a mean over its interfaces, is 0.55 eV (13%) under the median of 2 laboratories' measurements. On SiO₂ on Si(001) (model 3): The disorder of so small a cell leaves a built-in field of about 0.5 V/nm in the film, in HSE06, which shifts its levels with depth."], "members": [{"member": "F", "note": "With the passivant: In charge −1 the atoms ended in different forms in HSE06 and r²SCAN, so part of their difference is one of structure.", "HSE06": 0.96, "HISS": 1.27, "TASK": 0.7, "r²SCAN": 0.68}, {"member": "H", "HSE06": 0.77, "HISS": 1.03, "TASK": 0.56, "r²SCAN": 0.53}, {"member": "N", "note": "With the passivant: In HSE06 these atoms have left their sites in the clean stack, by up to 2.2 Å: in charge +1, N209. The energies and levels of such a charge include that rearrangement.", "HSE06": 0.56, "HISS": 0.75, "r²SCAN": 0.26}]}, {"quantity": "the level 0/−1 with the passivant, in eV over the valence edge of Si", "methods_and_checks": ["Plane-wave PAW DFT, with waves that fade out about a cutoff of 510 eV and end at 561, the one k-point (¼, ¼, ¼) and 0.01 eV of Gaussian smearing. The meta-GGA r²SCAN and the screened hybrid HSE06 each relaxed all the atoms, at a fixed lattice. The learned potential PET-MAD proposed the forms. Each defect is in its lowest held charge, and a group such as OH is whole unless a note says otherwise. A layer's band edges are calculated apart, in the same functional on a k-mesh, and lined up by the potential at its inner atoms. They are the bulk material's, and lack a thin layer's confinement, though a monolayer's are those of the lone sheet. A crystal's have r²SCAN's shift from spin–orbit coupling, which nothing else has, and a glass's lie in the tails of its bands. Against 10 measured activation energies of H₂'s reaction with dangling bonds and of the H's loss, with zero-point terms, HSE06 was 0.35 eV off on average (16% of their size). That missed our marks, but beat predicting no change between like cases. The others' mean misses were: HISS 0.36 eV (17%), r²SCAN 0.39 eV (18%). At the Si and Ge of a channel, its barriers counted from H₂ in the gas were on average 0.33 eV too low (21%), and its energies to free an H atom 0.48 eV too high (18%). Some of the measured barriers count from H₂ dissolved in the oxide, which could move that first error by 0.1 eV (6%) either way. Those are all in Si, SiGe, SiC or SiO₂, and no other material's, passivant's or step's energy was checked. r²SCAN's anharmonic X–H stretches were on average 2.6% from 12 measured ones, some of them on free surfaces. That failed our check, as it did no better between like cases than predicting no change. Against 10 measured levels of dangling bonds at Si and SiC under SiO₂, HSE06 was 0.58 eV off on average (28% of the gap). That failed our check, as it did no better between like cases than predicting no change. On Si its +1/0 levels were on average 0.31 eV too low (28%), and its 0/−1 levels 0.13 eV too high (12%). On SiC those of a C adatom over a second-layer C, which may not be the measured centre, were 2.01 eV too high (62%). Against 46 measured levels of main-group defects in bulk crystals, placed in the middle of such stacks' channels, HSE06 gave a value for 43, and was 0.13 eV off on average (7% of the gap). That missed our marks, but beat predicting no change between like cases. Against 24 measured levels of transition metals placed likewise, HSE06 was 0.18 eV off on average (13% of the gap). That passed our check. Against 9 measured levels in insulators, which are less surely assigned, HSE06 gave a value for 7, and was 0.54 eV off on average (8% of the insulator's calculated gap), mostly too low. That missed our marks, but beat predicting no change between like cases. Against 36 measured valence offsets at insulators, HSE06 was 0.73 eV off on average (36% of their size), mostly too low. That missed our marks, but beat predicting no change between like cases. HSE06's isotropic hyperfine couplings were a median of 22% from 9 measured ones. That missed our marks, but beat predicting no change between like cases. For SiO₂ on Si(001) (model 3), the HSE06 barrier for holes from Si into amorphous SiO₂, as a mean over its interfaces, is 0.69 eV (15%) under the median of 4 laboratories' measurements. For SiO₂ on Si(001) (model 3), the HSE06 barrier for electrons from the valence edge of Si into amorphous SiO₂, as a mean over its interfaces, is 0.55 eV (13%) under the median of 2 laboratories' measurements. On SiO₂ on Si(001) (model 3): The disorder of so small a cell leaves a built-in field of about 0.5 V/nm in the film, in HSE06, which shifts its levels with depth."], "members": [{"member": "F", "note": "In HSE06 these two charges are never the lowest together. With the passivant: In charge −1 the atoms ended in different forms in HSE06 and r²SCAN, so part of their difference is one of structure.", "HSE06": 0.91, "HISS": 1.31, "TASK": 0.71, "r²SCAN": 0.67}, {"member": "H", "note": "In HSE06 these two charges are never the lowest together.", "HSE06": 0.72, "HISS": 1.12, "TASK": 0.51, "r²SCAN": 0.51}, {"member": "N", "note": "In HSE06 these two charges are never the lowest together. With the passivant: In HSE06 these atoms have left their sites in the clean stack, by up to 2.2 Å: in charge +1, N209. The energies and levels of such a charge include that rearrangement.", "HSE06": 0.37, "HISS": 0.52, "TASK": 0.15, "r²SCAN": 0.2}], "agreement": {"margin": 0.05, "HISS against HSE06": {"on_each_member's_sign": {"agree": 3, "disagree": 0}, "on_each_pair's_order": {"agree": 3, "disagree": 0}, "mean_difference": 0.317, "mean_absolute_difference_as_percent_of_the_mean_size": 47.5, "mean_absolute_difference_in_changes_between_members_as_percent_of_their_mean_size": 46.3}, "TASK against HSE06": {"on_each_member's_sign": {"agree": 3, "disagree": 0}, "on_each_pair's_order": {"agree": 3, "disagree": 0}, "mean_absolute_difference_as_percent_of_the_mean_size": 31.5, "mean_absolute_difference_in_changes_between_members_as_percent_of_their_mean_size": 3.7}, "r²SCAN against HSE06": {"on_each_member's_sign": {"agree": 3, "disagree": 0}, "on_each_pair's_order": {"agree": 3, "disagree": 0}, "mean_difference": -0.207, "mean_absolute_difference_as_percent_of_the_mean_size": 31.0, "mean_absolute_difference_in_changes_between_members_as_percent_of_their_mean_size": 13.0}}}]}